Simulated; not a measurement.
{"material": "P4/nmm ZrSiS(001) on C2/m NbTe₂(20-1)", "family": "joints between two conductors", "design": {"substrate": "NbTe2", "film": "ZrSiS", "fit": 1}, "method": "One abrupt interface between two stoichiometric slabs in vacuum, at 0 K, with the film strained to the substrate. Indices are on the axes of each space group's standard setting. Each crystal was relaxed beforehand in r²SCAN+rVV10 in VASP. The learned potential PET-MAD ranked its faces and endings, and with D3 chose the arrangement, and but for magnetic metals and some other magnets set the film's thinning and inner displacements and each slab's far face, which DFT holds as they are. r²SCAN+rVV10 in our DFT code (PAW, 480 eV, dipole correction) relaxed up to 6 Å on each side of the interface, and the same atoms of each slab alone, for up to three pairs of endings. The values are those of the pair with the highest work of separation less the cost of its two cuts, which is the potential's less what the bare slabs gain in DFT.", "check_against_measurements": {"summary": "The works were compared with published values for 30 pairs. The 6 pairs of solid elements, whose values rest on estimated surface energies, were 0.27 J/m² off (root mean square), but the 24 of a metal on a carbide, nitride or boride, mostly measured as liquid drops and then raised by 28% (the median by which the solid metals' calculated surface energies exceed their liquids' measured surface tensions), were 1.3 J/m² too high on average, and their differences hardly beat predicting none (1.15 against 1.26 J/m²). The work functions of 41 faces, nearly all of elements, were 0.31 eV off, and 0.11 eV too low on average. Works between other compounds, and the distance, are unchecked. About a fifth of the library was added after this comparison: most of its magnets, ordered alloys and semimetals, every crystal of over 24 atoms, and those with Pr, Nd or a noble gas.", "properties": {"work of separation": {"bar": "missed, with an error in a change of 1.18 J/m², against a bar of 0.45 and 1.44 for predicting no change", "least_change_taken_as_resolved": "1.45 J/m²"}, "contact potential": {"bar": "missed, with an error in a change of 0.41 eV, against a bar of 0.30 and 0.82 for predicting no change", "least_change_taken_as_resolved": "0.45 eV"}}}, "warnings": ["Nothing tests how far the two crystals would react in time, or whether this interface could be grown. Other faces, endings or oxygen contents can give very different values."], "caution": "Some of these results are doubtful; see the notes after them.", "substrate": {"formula": "NbTe2", "space_group": "C2/m", "lattice_lengths_A": [14.805, 3.678, 9.427], "face": "(20-1)", "cells_in_the_ending": 1, "outer_planes_before_relaxing": "Te₂, Te at 0.6 Å, Nb₃ at 2.0 Å", "on_the_relaxed_bare_face": "each element's outermost atom lies at a depth of 0.0 Å for Te and 1.9 Å for Nb", "bare_work_function_eV": 5.05}, "film": {"formula": "ZrSiS", "space_group": "P4/nmm", "lattice_lengths_A": [3.544, 3.544, 8.116], "face": "(001)", "cells_in_the_ending": 1, "outer_planes_before_relaxing": "S, Zr at 0.9 Å", "on_the_relaxed_bare_face": "each element's outermost atom lies at a depth of 0.0 Å for S, 1.0 Å for Zr and 3.1 Å for Si", "note": "The lattice lengths are the unstrained crystal's, and the bare levels the strained film's.", "bare_work_function_eV": 4.86}, "fit": "11 cells of ZrSiS(001) on 4 of NbTe₂(20-1), with [310] along [132], in 143.2 Å² and 204 atoms; the film is strained by +5.0% and −1.2% in the plane and −1.0% along its normal", "values": {"work_of_separation_J_per_m2": 0.32, "shortest_distance_across_A": 3.5, "contact_potential_eV": -0.19}, "standard_errors": {}, "definitions": {"work_of_separation_J_per_m2": "The energy to part the interface into two relaxed slabs, with the film still strained.", "shortest_distance_across_A": "The shortest distance between an atom of the substrate and one of the film.", "contact_potential_eV": "The film's work function less the substrate's, on the bare faces that join."}, "search": ["the learned potential PET-MAD, with D3's dispersion, relaxed 32 placings, and has a work of separation of 0.34 J/m² for this one", "NbTe₂ ends, before relaxing and in one cell of its face, in Te₂, Te at 0.6 Å, Nb₃ at 2.0 Å", "ZrSiS ends, before relaxing and in one cell of its face, in S, Zr at 0.9 Å"], "other_endings": [], "bonding": "shortest distance across 3.50 Å (S–Te, the film's atom first); contacts within 1.17 times their covalent radii and 0.7 Å of both atoms' shortest: none", "structure": {"cell_A": [[5.517, 9.736, 0.0], [-9.196, 9.736, 0.0], [0.0, 0.0, 40.96]], "symbols": "Te Te Te Nb Nb Nb Te Te Te Te Te Te Nb Nb Nb Te Te Te Te Te Te Nb Nb Nb Te Te Te Te Te Te Nb Nb Nb Te Te Te Te Te Te Nb Nb Nb Te Te Te Te Te Te Nb Nb Nb Te Te Te Te Te Te Nb Nb Nb Te Te Te Te Te Te Nb Nb Nb Te Te Te S Zr Si Si Zr S S Zr Si Si Zr S S Zr Si Si Zr S S Zr Si Si Zr S S Zr Si Si Zr S S Zr Si Si Zr S S Zr Si Si Zr S S Zr Si Si Zr S S Zr Si Si Zr S S Zr Si Si Zr S S Zr Si Si Zr S S Zr Si Si Zr S S Zr Si Si Zr S S Zr Si Si Zr S S Zr Si Si Zr S S Zr Si Si Zr S S Zr Si Si Zr S S Zr Si Si Zr S S Zr Si Si Zr S S Zr Si Si Zr S S Zr Si Si Zr S S Zr Si Si Zr S", "substrate_atoms": 72, "positions_from_the_learned_potential_A": [[-7.36, 8.59, 6.59], [-3.68, 15.23, 6.62], [-1.84, 11.88, 7.11], [-3.68, 19.0, 8.5], [-1.85, 16.24, 8.55], [-3.68, 13.46, 8.62], [-3.68, 10.85, 9.98], [-3.68, 17.2, 10.47], [-1.84, 14.14, 10.53], [-1.92, 11.78, 13.22], [-7.38, 8.76, 13.36], [-3.67, 15.1, 13.82], [-3.68, 12.49, 15.2], [-5.56, 9.72, 15.28], [-1.86, 16.67, 15.3], [-1.85, 14.07, 16.68], [-3.75, 10.71, 17.21], [-3.64, 17.4, 17.25], [-3.68, 8.59, 6.59], [-0.0, 15.23, 6.62], [1.84, 11.88, 7.11], [-5.52, 9.27, 8.5], [-3.68, 6.5, 8.55], [-0.0, 13.46, 8.62], [-0.0, 10.85, 9.98], [-5.52, 7.47, 10.47], [-3.68, 4.41, 10.53], [1.85, 11.86, 13.28], [-3.76, 8.76, 13.28], [-0.05, 15.1, 13.76], [-0.11, 12.5, 15.11], [-2.03, 9.73, 15.23], [-3.79, 6.95, 15.22], [-3.7, 4.34, 16.52], [-0.04, 10.69, 17.04], [-5.52, 7.56, 17.22], [3.68, 8.59, 6.59], [1.83, 5.5, 6.62], [-5.52, 11.88, 7.11], [1.84, 9.27, 8.5], [3.67, 6.5, 8.55], [1.84, 3.72, 8.62], [-7.36, 10.85, 9.98], [1.84, 7.47, 10.47], [-5.52, 14.14, 10.53], [-5.53, 11.8, 13.31], [3.73, 8.76, 13.31], [1.9, 5.4, 13.79], [-7.38, 12.54, 15.17], [-0.02, 0.02, 15.28], [3.74, 6.97, 15.31], [-5.52, 14.1, 16.68], [-7.39, 10.79, 17.19], [1.92, 7.71, 17.2], [-0.0, 8.59, 6.59], [-1.84, 5.5, 6.62], [-0.0, 2.14, 7.11], [-1.84, 9.27, 8.5], [-0.01, 6.5, 8.55], [-1.84, 3.72, 8.62], [3.67, 10.85, 9.98], [-1.84, 7.47, 10.47], [-0.0, 4.41, 10.53], [0.05, 2.06, 13.22], [0.01, 8.84, 13.37], [-1.8, 5.44, 13.8], [-1.74, 2.83, 15.1], [1.99, 9.78, 15.22], [0.15, 6.99, 15.25], [0.03, 4.42, 16.64], [3.67, 10.88, 17.16], [-1.84, 7.56, 17.07], [-0.3, 12.89, 34.37], [-1.72, 15.1, 33.45], [0.04, 14.66, 31.3], [-2.05, 13.33, 31.3], [-0.29, 12.89, 29.15], [-1.72, 15.1, 28.29], [-0.3, 12.89, 26.33], [-1.72, 15.1, 25.46], [0.04, 14.67, 23.31], [-2.05, 13.34, 23.31], [-0.28, 12.9, 21.17], [-1.72, 15.11, 20.22], [-3.81, 13.78, 34.37], [-5.23, 15.99, 33.45], [-3.47, 15.54, 31.3], [-5.56, 14.22, 31.3], [-3.81, 13.78, 29.15], [-5.23, 15.99, 28.29], [-3.81, 13.78, 26.33], [-5.23, 15.99, 25.46], [-3.47, 15.55, 23.31], [-5.56, 14.22, 23.31], [-3.8, 13.78, 21.17], [-5.25, 15.97, 20.24], [2.55, 8.47, 34.37], [1.13, 10.68, 33.45], [2.88, 10.23, 31.3], [0.79, 8.91, 31.3], [2.55, 8.46, 29.15], [1.13, 10.68, 28.29], [2.55, 8.47, 26.33], [1.13, 10.68, 25.46], [2.88, 10.23, 23.32], [0.79, 8.9, 23.32], [2.54, 8.45, 21.17], [1.15, 10.67, 20.28], [-0.96, 9.35, 34.37], [-2.38, 11.56, 33.45], [-0.63, 11.12, 31.3], [-2.72, 9.79, 31.3], [-0.96, 9.35, 29.15], [-2.39, 11.56, 28.29], [-0.96, 9.35, 26.33], [-2.38, 11.56, 25.46], [-0.63, 11.13, 23.32], [-2.72, 9.8, 23.32], [-0.96, 9.36, 21.19], [-2.34, 11.59, 20.26], [-4.48, 10.24, 34.37], [-5.9, 12.45, 33.45], [-4.14, 12.0, 31.3], [-6.23, 10.68, 31.3], [-4.47, 10.24, 29.15], [-5.9, 12.45, 28.29], [-4.47, 10.24, 26.33], [-5.9, 12.45, 25.46], [-4.14, 12.01, 23.31], [-6.23, 10.68, 23.31], [-4.47, 10.25, 21.16], [-5.88, 12.45, 20.23], [1.88, 4.93, 34.37], [0.46, 7.14, 33.45], [2.21, 6.69, 31.3], [0.12, 5.37, 31.3], [1.88, 4.92, 29.15], [0.46, 7.14, 28.29], [1.88, 4.92, 26.33], [0.46, 7.14, 25.46], [2.21, 6.69, 23.32], [0.12, 5.37, 23.31], [1.87, 4.92, 21.17], [0.42, 7.12, 20.27], [-1.63, 5.81, 34.37], [-3.05, 8.02, 33.45], [-1.3, 7.58, 31.3], [-3.39, 6.25, 31.3], [-1.63, 5.81, 29.15], [-3.05, 8.02, 28.29], [-1.63, 5.81, 26.33], [-3.05, 8.02, 25.46], [-1.3, 7.58, 23.32], [-3.39, 6.25, 23.31], [-1.65, 5.81, 21.18], [-3.07, 8.05, 20.27], [-5.14, 6.7, 34.37], [-6.56, 8.91, 33.45], [-4.81, 8.46, 31.3], [-1.38, 16.88, 31.3], [-5.14, 6.69, 29.15], [-6.56, 8.91, 28.29], [-5.14, 6.7, 26.33], [-6.56, 8.91, 25.46], [-4.81, 8.47, 23.31], [-1.38, 16.87, 23.31], [-5.15, 6.7, 21.16], [-6.57, 8.92, 20.27], [-7.99, 11.12, 34.37], [-0.21, 3.6, 33.45], [1.54, 3.15, 31.3], [-0.55, 1.83, 31.3], [-7.99, 11.12, 29.15], [-0.21, 3.6, 28.29], [-7.99, 11.12, 26.33], [-0.21, 3.6, 25.46], [1.54, 3.15, 23.31], [-0.54, 1.83, 23.31], [-7.98, 11.12, 21.15], [-0.21, 3.58, 20.22], [3.22, 12.01, 34.37], [-3.72, 4.48, 33.45], [-1.97, 4.04, 31.3], [1.46, 12.45, 31.3], [3.22, 12.01, 29.15], [-3.72, 4.48, 28.29], [3.22, 12.01, 26.33], [-3.72, 4.48, 25.46], [-1.97, 4.04, 23.32], [1.46, 12.45, 23.31], [3.23, 12.0, 21.17], [-3.72, 4.49, 20.21], [-3.14, 17.32, 34.37], [4.64, 9.79, 33.45], [-8.32, 9.35, 31.3], [4.3, 8.02, 31.3], [-3.14, 17.32, 29.15], [4.64, 9.79, 28.29], [-3.14, 17.32, 26.33], [4.64, 9.79, 25.46], [-8.32, 9.35, 23.31], [4.3, 8.02, 23.31], [-3.15, 17.31, 21.15], [4.64, 9.76, 20.28]], "relaxed_positions_A": [[-7.36, 8.59, 6.59], [-3.68, 15.23, 6.62], [-1.84, 11.88, 7.11], [-3.68, 19.0, 8.5], [-1.85, 16.24, 8.55], [-3.68, 13.46, 8.62], [-3.68, 10.85, 9.98], [-3.68, 17.2, 10.47], [-1.84, 14.14, 10.53], [-1.9, 11.67, 13.26], [-7.38, 8.59, 13.29], [-3.68, 14.97, 13.84], [-3.72, 12.38, 15.2], [-5.72, 9.61, 15.29], [-1.86, 16.56, 15.31], [-1.84, 13.95, 16.68], [-3.78, 10.6, 17.21], [-3.64, 17.29, 17.3], [-3.68, 8.59, 6.59], [-0.0, 15.23, 6.62], [1.84, 11.88, 7.11], [-5.52, 9.27, 8.5], [-3.68, 6.5, 8.55], [-0.0, 13.46, 8.62], [-0.0, 10.85, 9.98], [-5.52, 7.47, 10.47], [-3.68, 4.41, 10.53], [1.85, 11.69, 13.24], [-3.76, 8.63, 13.34], [-0.03, 14.98, 13.81], [-0.03, 12.37, 15.13], [-2.02, 9.62, 15.26], [-3.75, 6.83, 15.3], [-3.7, 4.23, 16.62], [-0.02, 10.57, 17.09], [-5.55, 7.48, 17.27], [3.68, 8.59, 6.59], [1.83, 5.5, 6.62], [-5.52, 11.88, 7.11], [1.84, 9.27, 8.5], [3.67, 6.5, 8.55], [1.84, 3.72, 8.62], [-7.36, 10.85, 9.98], [1.84, 7.47, 10.47], [-5.52, 14.14, 10.53], [-5.56, 11.67, 13.28], [3.73, 8.62, 13.32], [1.86, 5.28, 13.87], [-7.36, 12.41, 15.2], [0.11, -0.12, 15.27], [3.75, 6.85, 15.33], [-5.52, 13.99, 16.71], [-7.41, 10.68, 17.27], [1.9, 7.58, 17.24], [-0.0, 8.59, 6.59], [-1.84, 5.5, 6.62], [-0.0, 2.14, 7.11], [-1.84, 9.27, 8.5], [-0.01, 6.5, 8.55], [-1.84, 3.72, 8.62], [3.67, 10.85, 9.98], [-1.84, 7.47, 10.47], [-0.0, 4.41, 10.53], [0.03, 1.95, 13.25], [-0.01, 8.68, 13.4], [-1.83, 5.3, 13.83], [-1.82, 2.69, 15.13], [2.01, 9.63, 15.23], [0.03, 6.88, 15.33], [-0.01, 4.28, 16.64], [3.7, 10.69, 17.17], [-1.87, 7.49, 17.21], [-0.3, 12.88, 34.58], [-1.72, 15.1, 33.66], [0.04, 14.65, 31.51], [-2.05, 13.33, 31.51], [-0.3, 12.88, 29.36], [-1.72, 15.09, 28.5], [-0.3, 12.88, 26.54], [-1.72, 15.1, 25.67], [0.04, 14.66, 23.5], [-2.05, 13.33, 23.5], [-0.29, 12.89, 21.35], [-1.73, 15.11, 20.39], [-3.81, 13.77, 34.58], [-5.23, 15.98, 33.66], [-3.47, 15.54, 31.51], [-5.56, 14.21, 31.51], [-3.81, 13.77, 29.36], [-5.23, 15.98, 28.5], [-3.81, 13.77, 26.54], [-5.23, 15.98, 25.67], [-3.47, 15.54, 23.49], [-5.56, 14.21, 23.5], [-3.81, 13.77, 21.34], [-5.25, 15.96, 20.4], [2.55, 8.46, 34.58], [1.13, 10.67, 33.66], [2.88, 10.23, 31.51], [0.79, 8.9, 31.51], [2.55, 8.46, 29.36], [1.13, 10.67, 28.5], [2.55, 8.46, 26.54], [1.13, 10.67, 25.67], [2.88, 10.22, 23.5], [0.79, 8.9, 23.5], [2.54, 8.45, 21.35], [1.16, 10.66, 20.43], [-0.97, 9.34, 34.58], [-2.39, 11.56, 33.66], [-0.63, 11.11, 31.51], [-2.72, 9.79, 31.51], [-0.96, 9.34, 29.36], [-2.39, 11.55, 28.5], [-0.96, 9.34, 26.54], [-2.39, 11.55, 25.67], [-0.63, 11.12, 23.5], [-2.72, 9.79, 23.5], [-0.96, 9.35, 21.36], [-2.35, 11.57, 20.4], [-4.48, 10.23, 34.58], [-5.9, 12.44, 33.66], [-4.14, 12.0, 31.51], [-6.23, 10.67, 31.51], [-4.48, 10.23, 29.36], [-5.9, 12.44, 28.5], [-4.48, 10.23, 26.54], [-5.9, 12.44, 25.67], [-4.14, 12.0, 23.5], [-6.23, 10.67, 23.5], [-4.48, 10.23, 21.34], [-5.88, 12.44, 20.39], [1.88, 4.92, 34.58], [0.46, 7.13, 33.66], [2.21, 6.69, 31.51], [0.12, 5.36, 31.51], [1.88, 4.92, 29.36], [0.46, 7.13, 28.5], [1.88, 4.92, 26.54], [0.46, 7.13, 25.67], [2.21, 6.68, 23.5], [0.12, 5.36, 23.5], [1.87, 4.91, 21.35], [0.42, 7.12, 20.43], [-1.63, 5.8, 34.58], [-3.05, 8.02, 33.66], [-1.3, 7.57, 31.51], [-3.39, 6.25, 31.51], [-1.63, 5.8, 29.36], [-3.05, 8.01, 28.5], [-1.63, 5.8, 26.54], [-3.05, 8.01, 25.67], [-1.3, 7.57, 23.5], [-3.39, 6.25, 23.5], [-1.64, 5.8, 21.36], [-3.08, 8.05, 20.44], [-5.15, 6.69, 34.58], [-6.57, 8.9, 33.66], [-4.81, 8.46, 31.51], [-1.38, 16.87, 31.51], [-5.14, 6.69, 29.36], [-6.57, 8.9, 28.5], [-5.14, 6.69, 26.54], [-6.57, 8.9, 25.67], [-4.81, 8.46, 23.5], [-1.39, 16.87, 23.5], [-5.15, 6.69, 21.34], [-6.57, 8.91, 20.44], [-7.99, 11.11, 34.58], [-0.21, 3.59, 33.66], [1.54, 3.14, 31.51], [-0.55, 1.82, 31.51], [-7.99, 11.11, 29.36], [-0.21, 3.59, 28.5], [-7.99, 11.11, 26.54], [-0.21, 3.59, 25.67], [1.54, 3.14, 23.5], [-0.54, 1.82, 23.5], [-7.98, 11.11, 21.34], [-0.21, 3.58, 20.39], [3.21, 12.0, 34.58], [-3.72, 4.48, 33.66], [-1.97, 4.03, 31.51], [1.46, 12.44, 31.51], [3.22, 12.0, 29.36], [-3.72, 4.47, 28.5], [3.22, 12.0, 26.54], [-3.72, 4.47, 25.67], [-1.97, 4.03, 23.5], [1.46, 12.44, 23.5], [3.22, 12.0, 21.36], [-3.73, 4.48, 20.39], [-3.14, 17.31, 34.58], [4.64, 9.79, 33.66], [-8.32, 9.34, 31.51], [4.3, 8.02, 31.51], [-3.14, 17.31, 29.36], [4.64, 9.78, 28.5], [-3.14, 17.31, 26.54], [4.64, 9.78, 25.67], [-8.32, 9.34, 23.5], [4.3, 8.01, 23.5], [-3.14, 17.31, 21.34], [4.66, 9.76, 20.44]], "largest_force_eV_per_A": 0.06}, "notes_on_the_results": {"warnings": ["ZrSiS has few states at its Fermi level, which its faces, strain or doping can therefore move, and it's calculated without spin–orbit coupling."]}, "run_times": ["structure search with the learned potential PET-MAD and D3 (204 atoms): 329 s on 16 vCPUs (AMD EPYC).", "r²SCAN+rVV10 relaxation of a slab in our DFT code, 3 runs (72 to 204 atoms): 88 to 863 s each on 16 vCPUs (AMD EPYC).", "r²SCAN+rVV10 single point of a slab in our DFT code, 2 runs (132 to 204 atoms): 158 to 386 s each on 60 vCPUs (AMD EPYC).", "r²SCAN+rVV10 single point of a slab in our DFT code (72 atoms): 294 s on 16 vCPUs (Intel Xeon)."]}